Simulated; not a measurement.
{"formula": "Na5FeO4", "space_group": "Pbca", "property": "electric field gradients and quadrupole couplings", "method": {"name": "r²SCAN+U (U = 2.5 eV on Fe)", "program": "dft", "known_error": "In our tests on 74 crystals, none a known magnet or with a U, 83 quadrupole couplings lay typically 10% from the measured ones, but small ones can be far off, and in four salts with nearly degenerate d orbitals Fe's Mössbauer splittings were mostly 1.6 to 3 times too large."}, "notes": ["The gradients are for atoms at rest. Vzz is the tensor's principal value of largest size. A coupling is the size of eQVzz/h, for the isotope's tabulated quadrupole moment Q (Stone, IAEA, INDC(NDS)-0833, 2021). A site's number counts its element's sites in the structure's order.", "The gradients are those of the magnetic state, whose order, uneven filling of the orbitals or slight distortion can give a site a gradient or an asymmetry that the structure's symmetry forbids. Where it makes a site's atoms differ, the largest is given. An NQR line leaves out the hyperfine field of that order, which would split it.", "The remaining notes are on the crystal's structure and ground state.", "In our tests on oxides, the gap in r²SCAN with a U missed measured ones by 0.5 eV on average, and was about as often too wide as too narrow.", "r²SCAN+U can choose the wrong magnetic order, or give one to a crystal that really has none."], "caution": "Some of these results are doubtful; see the notes after them.", "structure": {"cell": {"a": 5.934, "b": 17.949, "c": 10.314}, "sites": [["Na", "8c", 0.0696, 0.1395, 0.2009], ["Na", "8c", 0.079, 0.0653, 0.939], ["Na", "8c", 0.0915, 0.5015, 0.163], ["Na", "8c", 0.1089, 0.6709, 0.8282], ["Na", "8c", 0.1094, 0.7485, 0.5823], ["Fe", "8c", 0.1703, 0.1236, 0.46], ["O", "8c", 0.1455, 0.6211, 0.0505], ["O", "8c", 0.1981, 0.5446, 0.3675], ["O", "8c", 0.2408, 0.6251, 0.6373], ["O", "8c", 0.2377, 0.7124, 0.3733]], "relaxed_in": "r²SCAN+U (U = 2.5 eV on Fe)", "starting_structure": "a measured one from the Crystallography Open Database"}, "values": {"sites": {"Na1": {"Vzz_1e21_V_per_m2": 1.13, "asymmetry": 0.74, "Vzz_axis": "at 64° to its shortest bond (to O)", "isotope": "23Na", "quadrupole_coupling_size_MHz": 2.84, "highest_NQR_line_MHz": 1.55}, "Na2": {"Vzz_1e21_V_per_m2": 2.58, "asymmetry": 0.31, "Vzz_axis": "at 89° to its shortest bond (to O)", "isotope": "23Na", "quadrupole_coupling_size_MHz": 6.48, "highest_NQR_line_MHz": 3.29}, "Na3": {"Vzz_1e21_V_per_m2": 1.21, "asymmetry": 0.56, "Vzz_axis": "at 80° to its shortest bond (to O)", "isotope": "23Na", "quadrupole_coupling_size_MHz": 3.04, "highest_NQR_line_MHz": 1.6}, "Na4": {"Vzz_1e21_V_per_m2": 2.18, "asymmetry": 0.18, "Vzz_axis": "at 84° to its shortest bond (to O)", "isotope": "23Na", "quadrupole_coupling_size_MHz": 5.49, "highest_NQR_line_MHz": 2.76}, "Na5": {"Vzz_1e21_V_per_m2": -1.81, "asymmetry": 1.0, "isotope": "23Na", "quadrupole_coupling_size_MHz": 4.56, "highest_NQR_line_MHz": 2.63}, "Fe": {"Vzz_1e21_V_per_m2": 1.59, "asymmetry": 1.0}, "O1": {"Vzz_1e21_V_per_m2": 2.07, "asymmetry": 0.15, "isotope": "17O", "quadrupole_coupling_size_MHz": 1.28, "highest_NQR_line_MHz": 0.383}, "O2": {"Vzz_1e21_V_per_m2": 2.06, "asymmetry": 0.71, "isotope": "17O", "quadrupole_coupling_size_MHz": 1.28, "highest_NQR_line_MHz": 0.354}, "O3": {"Vzz_1e21_V_per_m2": 2.11, "asymmetry": 0.56, "isotope": "17O", "quadrupole_coupling_size_MHz": 1.31, "highest_NQR_line_MHz": 0.372}, "O4": {"Vzz_1e21_V_per_m2": 2.64, "asymmetry": 0.31, "isotope": "17O", "quadrupole_coupling_size_MHz": 1.63, "highest_NQR_line_MHz": 0.482}}}, "ground_state": {"method": "r²SCAN+U", "program": "dft", "energy_above_hull_meV_per_atom": 2, "magnetic_order": "antiferromagnetic", "kind_of_order_is_decided_in_this_method": false}, "notes_on_the_results": {"notes": ["Where the asymmetry is near 1, Vzz's sign and axis say little.", "The remaining notes are on the crystal's structure and ground state.", "The magnetic order is undecided, since the lowest states are too close to rank with confidence."]}, "run_times": {"this_property": ["r²SCAN+U single point with electric field gradients (80 atoms, 40 k-points, spin-polarised): 7.2 min on 16 vCPUs (Intel Xeon)."]}}